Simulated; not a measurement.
{"formula": "Sc2O3", "space_group": "C2/m", "property": "doping limits", "method": {"name": "r²SCAN supercells of the charged native defects, at one k-point, corrected for their size, and set against HSE06's band edges", "program": "VASP 6.6.1, with our DFT code for the band edges and the permittivity, and pydefect 0.10.1 for the correction", "known_error": "Where two crystals' limits differed by 0.75 eV or more, the one with the lower value had reached the higher measured carrier density in 26 of 26 p-type pairs, mostly against three oxides, and 36 of 47 n-type ones, and in wide gaps the limits can be too hopeful by 0.7 eV or more."}, "notes": ["A limit is the Fermi level at which the first of these native defects costs nothing, and says nothing of whether a dopant dissolves or is shallow.", "The remaining notes are on the crystal's structure and ground state.", "The gap in r²SCAN is typically 20 to 30% too narrow, by our tests."], "caution": "Some of these results are doubtful; see the notes after them.", "structure": {"cell": {"a": 13.244, "b": 3.192, "c": 7.995, "beta": 100.61}, "sites": [["Sc", "4i", 0.1358, 0, 0.4867], ["Sc", "4i", 0.1917, 0, 0.1365], ["Sc", "4i", 0.4689, 0, 0.184], ["O", "2a", 0, 0, 0], ["O", "4i", 0.033, 0, 0.6586], ["O", "4i", 0.2907, 0, 0.3785], ["O", "4i", 0.3263, 0, 0.0349], ["O", "4i", 0.3741, 0, 0.7206]], "relaxed_in": "r²SCAN", "starting_structure": "a calculated one from the Open Quantum Materials Database"}, "values": {"host_band_gap_eV": 5.23, "p_type_limit_above_valence_band_eV": 0.97, "n_type_limit_below_conduction_band_eV": -0.31, "growth_for_these_limits": "the best for each doping", "are_only_lower_bounds": true}, "ground_state": {"method": "r²SCAN", "program": "our DFT code", "energy_above_hull_meV_per_atom": 66, "magnetic_order": "none"}, "notes_on_the_results": {"notes": ["The limits are from vacancies of Sc and O; interstitial Sc and O; the antisites O on Sc and Sc on O. Of the sites of O, only three were calculated. Net charges are in brackets, with any spin. With its electrons paired, each is taken at its usual charges, or, if it has none, at growing charges of both signs, up to one that is too great for it, and beyond 4 only as far as its ions' full charges lead. Unpaired electrons are tried where one of those states has a level for them. A listed state needn't be the defect's stable one anywhere in the gap, and at a high charge may include carriers that the host traps beside it. The supercell has 75 atoms, and its images lie 9.5 Å apart. There, at one mean-value k-point, away from Γ, VASP relaxed 83 defect structures with PBEsol, and then, with r²SCAN, each defect's best at each charge that it held. A relaxation stops, often at its first step in the second functional, once it is predicted to gain under 4 meV more in the first or 8 meV in the second, and that gain is counted. One that runs out of steps may have up to 50 meV left. The size correction (after Kumagai and Oba) uses a static permittivity of 22 to 26 by axis.", "Aligned by the mean electrostatic potential, HSE06's valence-band top lies 0.66 eV below r²SCAN's, and its conduction-band bottom 0.50 eV above r²SCAN's, whose gap is 4.06 eV with the supercell's settings. The chemical potentials are bounded by the crystal's competing phases, calculated in our DFT code with r²SCAN at 0 K, and by O₂ at 1000 K and 1 bar, with free energies from CODATA and the NIST-JANAF tables. Any lower form of its own formula is ignored.", "p-type limit: 0.97 eV, counted from the valence-band top into the gap. With the Fermi level there, the O vacancy (2+) costs nothing. This is in the growth that favours p-type doping most, with chemical potentials, counted from the elements at 0 K, of −7.83 eV for Sc and −1.10 eV for O, in equilibrium with O₂ gas at 1000 K and 1 bar.", "In that growth, with the Fermi level at the valence-band top, the formation energies, in the order in which the donors would pin it, are −1.94 eV for the O vacancy (2+), −3.39 eV for Sc on O (5+), −1.23 eV for interstitial Sc (3+), 0.66 eV for Sc on O (4+, spin 1/2), 2.57 eV for interstitial Sc (2+, spin 1/2), 4.03 eV for Sc on O (3+), 1.61 eV for the O vacancy (+, spin 1/2), 8.58 eV for Sc on O (2+, spin 1/2), 5.15 eV for O on Sc (+) and 12.83 eV for Sc on O (+, spin 1). Around the O vacancy (2+), its 4 nearest Sc (at first 2.04 to 2.32 Å away) move about 0.25 Å outwards.", "n-type limit: −0.31 eV, counted from the conduction-band bottom into the gap, and so inside the band. Only with the Fermi level there would the Sc vacancy (3−) cost nothing. In a gap this wide, the error in that edge leaves it open whether n-type doping is hindered. This is in the growth that favours n-type doping most, with chemical potentials, counted from the elements at 0 K, of −0.08 eV for Sc and −6.26 eV for O, in equilibrium with solid Sc₂O from OQMD. The limit depends on how stable solid Sc₂O really is, for which only a predicted structure was used.", "In that growth, with the Fermi level at the conduction-band bottom, the formation energies, in the order in which the acceptors would pin it, are 0.92 eV for the Sc vacancy (3−), 4.35 eV for O on Sc (5−), 1.93 eV for interstitial O (2−), 4.35 eV for Sc on O (3−), 6.91 eV for O on Sc (4−, spin 1/2), 5.02 eV for the Sc vacancy (2−, spin 1/2), 5.30 eV for Sc on O (2−, spin 1/2), 8.47 eV for O on Sc (3−), 4.86 eV for Sc on O (−), 5.41 eV for interstitial O (−, spin 1/2), 11.69 eV for O on Sc (2−, spin 1/2) and 15.14 eV for O on Sc (−). Where a defect costs more at a greater charge, by these energies it never takes that charge with the Fermi level in the gap. Around the Sc vacancy (3−), its 6 nearest O (at first 2.09 to 2.23 Å away) move about 0.15 Å outwards.", "HSE06 often falls short in a gap this wide. DD-RSH-CAM, a hybrid whose exact exchange follows the crystal's screening in r²SCAN, puts the band edges 6.4 eV apart, by our DFT code and without spin–orbit coupling. In oxides that is often 0.5 eV or more too wide. With its edges in place of HSE06's, the same defects would give a p-type limit of 1.60 eV and an n-type limit of 0.27 eV. In our tests on four oxides and nitrides, published n-type limits lay within about 0.2 eV of DD-RSH-CAM's, and three p-type ones between the two hybrids'.", "O on Sc (3+) and O on Sc (2+) are left out, since each doesn't hold that charge here, and takes electrons from the valence band or from distant atoms. Whether a defect holds a charge was tested only in PBEsol or r²SCAN, so a state that is left out might be held with the Fermi level between r²SCAN's band edge and HSE06's. A hole or an electron in a wide orbital that is made of a band's own states is taken to move with that band's edge from r²SCAN to HSE06. The formation energies above include that change, which is 0.50 eV for Sc on O (+, spin 1), 0.50 eV for Sc on O (2+, spin 1/2), 1.01 eV for Sc on O (−), 1.01 eV for Sc on O (3−) and 2.02 eV for Sc on O (2−, spin 1/2).", "A self-trapped electron in the perfect crystal, which isn't counted here, costs nothing with the Fermi level perhaps 0.24 eV below the conduction-band bottom, so by this method it pins the Fermi level there first.", "The remaining notes are on the crystal's structure and ground state.", "The crystal lies 66 meV per atom above another structure of this formula, a measured one (COD 4501808) in space group Ia-3."]}, "run_times": {"this_property": ["Our DFT code, r²SCAN single point (15 atoms, 60 k-points): 5 s on 4 vCPUs (Intel Xeon 6975P-C).", "Our DFT code, HSE06 single point with band energies (15 atoms, 36 k-points, bands at 4 k-points): 59 s on 16 vCPUs (AMD EPYC).", "Our DFT code, r²SCAN single point with band energies (15 atoms, 144 k-points, bands at 4 k-points): 13 s on 4 vCPUs (Intel Xeon 6975P-C).", "Our DFT code, r²SCAN DFPT Γ-point phonons, permittivity and Born charges with their ground state (15 atoms, 60 k-points, further k-points of its own for the field's response): 23 s on 16 vCPUs (AMD EPYC).", "pydefect, finite-size charge corrections, 106 runs: 2 to 5 s each on 4 vCPUs, summing to 5.2 min.", "Our DFT code, r²SCAN DFPT permittivity and Born charges with their ground state (15 atoms, 60 k-points, further k-points of its own for the field's response): 8 s on 16 vCPUs (AMD EPYC).", "Our DFT code, RPA@r²SCAN dielectric matrix at one q-point with its ground state (15 atoms, 3 k-points, 693 empty bands, 150 eV screening cutoff): 7 s on 16 vCPUs (AMD EPYC).", "Our DFT code, DD-RSH-CAM single point (15 atoms, 36 k-points): 35 s on 16 vCPUs (Intel Xeon).", "Our DFT code, DD-RSH-CAM's screened stand-in single point with band energies (15 atoms, 36 k-points, bands at 4 k-points): 47 s on 16 vCPUs (Intel Xeon).", "Its runs, timed or not, include those on the perfect crystal, and any on an element, but not those behind its hull of competing phases."]}}